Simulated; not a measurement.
{"formula": "MgRhIrZn", "space_group": "F-43m", "property": "relaxed structure and formation energy", "method": {"name": "r²SCAN", "program": "dft", "known_error": "On alloys and other crystals with few anions or none in our tests, it missed measured formation enthalpies by 0.05 eV per atom and volumes by 1.5% on average. Its competing phases and elements may have used any of our builds. Put on one zero, their energies agreed within 0.13 meV per atom in nine of ten, but about one magnetic run in fifty ended in another state."}, "notes": ["A learned potential took the relaxation's first steps, and DFT finished it. No distortion of lower symmetry was looked for, except any that an order of spins or orbitals brings, so the crystal may be unstable against one.", "The values with spin–orbit coupling rest on a further run, with no atom moved. All the others leave it out.", "The hull is built from a list of measured and predicted phases of these elements, in the same method. Most of those were relaxed by a learned potential and then loosely by DFT, which in a few left the potential's cell as it was.", "In our tests the cohesive energies of 22 transition metals missed by 0.4 eV per atom on average, and a compound carries its elements' errors in proportion.", "The states at the Fermi level are averaged over about 0.1 eV.", "The formation energy is relative to hcp Mg, fcc Rh, fcc Ir and hcp Zn.", "Our list of phases has no other structure of this formula, so none was compared."], "values": {"formation_energy_eV_per_atom": -0.338, "energy_above_hull_meV_per_atom": 93, "cohesive_energy_eV_per_atom": 4.27, "band_gap_eV": 0.0, "states_at_fermi_level_per_eV_per_atom": 0.58, "unenhanced_sommerfeld_coefficient_mJ_per_K2_per_mol_of_atoms": 1.36, "density_g_per_cm3": 11.4, "volume_Å3_per_atom": 14.01, "magnetic_order": "none", "formation_energy_with_spin_orbit_eV_per_atom": -0.329, "band_gap_with_spin_orbit_eV": 0.0, "states_at_fermi_level_with_spin_orbit_per_eV_per_atom": 0.63, "dimensions_of_bonding": 3, "is_polar": false, "nearest_neighbours_Å": {"Mg–Ir": 2.63, "Mg–Rh": 2.63, "Rh–Zn": 2.63}, "neighbours": {"Mg": "4 Rh at 2.63 Å, 4 Ir at 2.63 Å and 6 Zn at 3.04 Å", "Rh": "4 Mg at 2.63 Å, 4 Zn at 2.63 Å and 6 Ir at 3.04 Å", "Ir": "4 Mg at 2.63 Å, 4 Zn at 2.63 Å and 6 Rh at 3.04 Å", "Zn": "4 Rh at 2.63 Å, 4 Ir at 2.63 Å and 6 Mg at 3.04 Å"}, "lowest_mixture_of_other_formulas": [{"formula": "MgRh5Zn6", "space_group": "Immm", "share_of_atoms": 0.45, "formation_energy_eV_per_atom": -0.472, "structure_is_from": "Alexandria"}, {"formula": "Mg2Ir3", "space_group": "C2/m", "share_of_atoms": 0.417, "formation_energy_eV_per_atom": -0.377, "structure_is_from": "the Materials Project"}, {"formula": "MgRh2Zn", "space_group": "P4/mmm", "share_of_atoms": 0.083, "formation_energy_eV_per_atom": -0.457, "structure_is_from": "OQMD"}, {"formula": "Mg6Rh5Zn", "space_group": "Immm", "share_of_atoms": 0.05, "formation_energy_eV_per_atom": -0.474, "structure_is_from": "Alexandria"}], "energy_above_that_mixture_meV_per_atom": 93}, "structure": {"cell": {"a": 6.075}, "sites": [["Mg", "4a", 0, 0, 0], ["Rh", "4c", 0.25, 0.25, 0.25], ["Ir", "4d", 0.75, 0.75, 0.75], ["Zn", "4b", 0.5, 0.5, 0.5]], "relaxed_in": "r²SCAN", "before_relaxation": {"source": "a calculated one from the Alexandria database", "space_group": "F-43m", "cell": {"a": 6.14}, "sites": [["Mg", "4a", 0, 0, 0], ["Rh", "4c", 0.25, 0.25, 0.25], ["Ir", "4d", 0.75, 0.75, 0.75], ["Zn", "4b", 0.5, 0.5, 0.5]]}}, "notes_on_the_results": {"notes": ["No lower state came from starting with parallel or opposed spins."]}, "run_times": {"relaxation_and_ground_state": ["The learned potential PET-MAD, first guess at the structure, which DFT may not use (4 atoms): 16 s on 4 vCPUs (AMD EPYC).", "r²SCAN single point, 7 runs: from 6 s (4 atoms, 8×8×8 k-mesh, light settings) to 21 s (8 atoms, 256 k-points, spin-polarised, light settings) on 4 vCPUs (Intel Xeon), summing to 81 s.", "r²SCAN relaxation, 2 runs (4 atoms, 4 steps): 8 s (9×9×9 k-mesh) and 24 s (16×16×16 k-mesh) on 4 vCPUs.", "r²SCAN single point with band energies (4 atoms, 9×9×9 k-mesh, bands at 132 k-points): 13 s on 4 vCPUs (Intel Xeon).", "r²SCAN single point with density of states (4 atoms, 14×14×14 k-mesh): 12 s on 4 vCPUs (AMD EPYC).", "r²SCAN+SOC single point with density of states (4 atoms, 14×14×14 k-mesh): 16 s on 16 vCPUs (Intel Xeon).", "Together these used 15 vCPU-minutes."]}}